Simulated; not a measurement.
{"formula": "Zn2In2Bi", "space_group": "P4/mbm", "property": "plasma frequency and Fermi velocity", "method": {"name": "r²SCAN", "program": "The DFT code and BoltzTraP2 26.3.1", "known_error": "In our tests on 28 metals, its plasma frequencies missed the measured ones by 13% in the median and were mostly too high, most of all in the magnets Fe and FeSn, at 1.7 and 2.6 times the measured."}, "notes": ["BoltzTraP2 interpolated the bands from 3913 irreducible k-points. The sums over the Fermi surface are at 300 K, without spin–orbit coupling. The plasma frequency is Drude's, unscreened. All electrons are taken to have one mean free path λ, which isn't calculated. Correlations that make electrons heavier are left out."], "structure": {"cell": {"a": 7.486, "c": 4.161}, "sites": [["Zn", "4g", 0.1186, 0.6186, 0], ["In", "4h", 0.3219, 0.8219, 0.5], ["Bi", "2a", 0, 0, 0]], "relaxed_in": "r²SCAN", "starting_structure": "a calculated one from the Alexandria database"}, "values": {"plasma_frequency_eV": 6.83, "rms_fermi_velocity_1e5_m_per_s": 10.9, "resistivity_times_mean_free_path_1e-16_ohm_m2": 11.9, "lowest_plasma_frequency_eV": 6.69, "highest_plasma_frequency_eV": 6.9, "resistivity_times_mean_free_path_along_best_axis_1e-16_ohm_m2": 11.7, "resistivity_times_mean_free_path_along_worst_axis_1e-16_ohm_m2": 12.3}, "ground_state": {"method": "r²SCAN", "program": "dft", "energy_above_hull_meV_per_atom": 161, "magnetic_order": "none"}, "notes_on_the_results": {"notes": ["The plasma frequency is 6.90 eV in the ab plane and 6.69 along c, with a root mean square of 6.83. On their own k-mesh, these sums have 0.35 states per eV and atom at the Fermi level.", "The resistivity times λ is 11.7 × 10⁻¹⁶ Ω m² in the ab plane and 12.3 along c, with a harmonic mean of 11.9."]}, "run_times": {"this_property": ["r²SCAN single point with band energies (10 atoms, 192 k-points, bands at 48 k-points): 15 s on 4 vCPUs (AMD EPYC).", "r²SCAN single point with band energies, 11 runs (10 atoms, 192 k-points): from 5 s (bands at 100 k-points) to 58 s (bands at 1,500 k-points) on 16 vCPUs, summing to 4.7 min.", "BoltzTraP2, band interpolation and Boltzmann transport, 5 runs (10 atoms, 9 bands): from 9 s (48 irreducible k-points) to 30 s (1,500 irreducible k-points) on 4 vCPUs (AMD EPYC), summing to 80 s.", "BoltzTraP2, band interpolation and Boltzmann transport (10 atoms, 9 bands, 3,913 irreducible k-points): 85 s on 32 vCPUs (AMD EPYC).", "Together these used 2.1 vCPU-hours."]}}